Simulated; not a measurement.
{"formula": "Rb12KO7", "space_group": "R-3", "property": "magnetic ground state among collinear orders", "method": {"name": "r²SCAN+rVV10", "program": "dft", "known_error": "On oxides and halides that come out as metals without a U in our tests, it told rightly whether a magnet has a net moment or is an antiferromagnet in 25 of 44, and gave moments to 32 of 38 that have no magnetic order. Its competing phases and elements may have used any of our builds. Put on one zero, their energies agreed within 0.13 meV per atom in nine of ten, but about one magnetic run in fifty ended in another state."}, "notes": ["The moments are spins alone, and a site's is that within a sphere whose radius is about 0.4 of its atom's shortest bond.", "A label such as O2 counts that element's sites, in the structure's order."], "caution": "Some of these results are doubtful; see the notes after them.", "structure": {"cell": {"a": 14.35, "c": 9.962}, "sites": [["Rb", "18f", 0.0318, 0.1562, 0.3222], ["Rb", "18f", 0.0335, 0.5581, 0.6653], ["K", "3a", 0, 0, 0], ["O", "3b", 0, 0, 0.5], ["O", "18f", 0.0306, 0.188, 0.8229]], "relaxed_in": "r²SCAN+rVV10", "starting_structure": "a calculated one from the Alexandria database"}, "values": {"magnetic_order": "ferromagnetic", "kind_of_order_is_decided_in_this_method": false, "net_moment_μB_per_formula_unit": 1.0, "magnetisation_T": 0.02, "site_moments_μB": {"O2": 0.17}, "spin_polarisation_at_fermi_level_percent": -100, "whole_band_gap_of_the_insulating_spin_eV": 0.94, "list_of_orders": [{"order": "parallel spins", "energy_meV_per_magnetic_atom": 0}, {"order": "spins opposed in 1/3 of the O2–O2 pairs at 4.05 Å", "energy_meV_per_magnetic_atom": 1.0}, {"order": "spins opposed in all of the O2–O2 pairs at 4.05 Å", "energy_meV_per_magnetic_atom": 1.3}, {"order": "no moments", "energy_meV_per_magnetic_atom": 19.2}]}, "ground_state": {"method": "r²SCAN+rVV10", "program": "dft", "energy_above_hull_meV_per_atom": 119}, "notes_on_the_results": {"notes": ["By their coarse meshes of k-points, the list's energies can be several meV off.", "The polarisation is averaged over about 0.1 eV, and is negative since it favours the minority spin.", "Started from a learned potential's guess instead, DFT relaxes the crystal into another form, with space group R-3 and 25.21 Å³ per atom, which is 13 meV per atom lower, and which the energy above the hull doesn't count. That form is ferromagnetic, with moments of up to 0.18 μB within atomic spheres.", "The magnetic order is undecided, since the lowest states are too close to rank with confidence. One of them has opposed spins and no net moment, and the values are for another. DFT often gives a metal weak moments that the real one lacks, so this one's may not be real.", "This is the lowest state found from 12 collinear starts. The list's distances and energies, per magnetic atom, are from rougher runs with fewer k-points, on the structure relaxed from parallel spins. With the full k-points, and relaxed only where that promised a gain, the best other state lies 0.9 meV per magnetic atom higher. The atoms that count as magnetic here are 6/7 of the O.", "The ground state's Fermi level lies less than 0.1 eV below a gap of about 0.4 eV, with 1 hole between them for every 20 atoms. It is a half-metal, with its gap in the majority spin. The crystal's carriers and moments are those of holes in its anions' p bands. A functional without exact exchange spreads such holes too far, and so can a hybrid on the same symmetric structure. A real crystal would probably trap them, on single anions or in bonds between two, and not be a magnetic metal."]}}